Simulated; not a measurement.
{"formula": "GaAl2P3", "space_group": "Cc", "property": "orbital make-up of the electronic states", "method": {"name": "r²SCAN, with Löwdin's projections of the states", "program": "our DFT code", "known_error": "In our tests on 61 crystals, our DFT code and VASP agreed within 0.05 eV on a centre and 1 point on a share nine times in ten, but another choice of orbitals often changes a share by 10 to 60% of itself, and typically moves a centre by 0.1 eV, or by 0.3 for an early metal's d and 0.7 for a metal's p."}, "notes": ["Our DFT code projects the states on free atoms' orbitals, made orthogonal by Löwdin's method, and our own script averages over energy, so counts and shares are approximate.", "A shell's centre is the mean energy of the middle 80% of its filled states, over all its element's atoms, and its marks are the means around their 10% and 90% points. Its count includes its share of the bonds, so a formally empty shell has one too.", "Energies are from the valence-band top, and states are counted down to −17 eV. A shell may have gaps between its marks, so its centre is a mean and needn't be a level. Weight in a distant band can pull a mark far out, and the centre too.", "The shares of the highest filled and the lowest empty state are means over any states that are degenerate with them. Those within 0.3 eV can differ, since a flatter band nearby can outweigh that state.", "The rest of the states lies in shells that aren't named, such as most elements' outer s, or in no orbital, as between the atoms.", "The remaining notes are on the crystal's structure and ground state.", "The gap in r²SCAN is typically 20 to 30% too narrow, by our tests."], "structure": {"cell": {"a": 6.702, "b": 11.606, "c": 6.701, "beta": 109.48}, "sites": [["Ga", "4a", 0, 0.083, 0], ["Al", "4a", 0.0002, 0.2499, 0.5001], ["Al", "4a", 0.4996, 0.0834, 0.5], ["P", "4a", 0.3749, 0.4168, 0.1252], ["P", "4a", 0.3752, 0.2503, 0.6251], ["P", "4a", 0.3749, 0.0834, 0.125]], "relaxed_in": "r²SCAN", "starting_structure": "a calculated one from the Alexandria database"}, "values": {"filled_shells": {"Ga 4s": {"electrons_per_atom": 1.0, "centre_eV": -6.89, "lower_mark_eV": -11.4, "upper_mark_eV": -3.7}, "Ga 4p": {"electrons_per_atom": 1.9, "centre_eV": null, "lower_mark_eV": null, "upper_mark_eV": -1.1}, "Al 3p": {"electrons_per_atom": 1.7, "centre_eV": null, "lower_mark_eV": null, "upper_mark_eV": -1.2}, "P 3p": {"electrons_per_atom": 3.9, "centre_eV": -2.61, "lower_mark_eV": -5.5, "upper_mark_eV": -0.8}}, "shares_within_0.3_eV_of_the_valence_band_top_percent": {"P 3p": 86, "Al 3p": 6, "Ga 4p": 5, "the rest": 3}, "shares_within_0.3_eV_of_the_conduction_band_bottom_percent": {"Al 3p": 39, "Ga 4p": 17, "P 3p": 5, "Ga 4s": 3, "the rest": 36}, "shares_of_the_highest_filled_state_percent": {"P 3p": 89, "Al 3p": 4, "Ga 4p": 4, "the rest": 3}, "shares_of_the_lowest_empty_state_percent": {"Al 3p": 43, "Ga 4p": 19, "the rest": 38}}, "ground_state": {"method": "r²SCAN", "program": "our DFT code", "energy_above_hull_meV_per_atom": 3, "magnetic_order": "none"}, "notes_on_the_results": {"notes": ["Part of Ga 4p lies far down, among the s bands, which pull its lower mark down to −10.5 eV, and can pull its centre too, which comes out at −4.34 eV, so neither is given as a value.", "Part of Al 3p lies far down, among the s bands, which pull its lower mark down to −10.6 eV, and can pull its centre too, which comes out at −4.52 eV, so neither is given as a value."]}, "run_times": {"this_property": ["Our DFT code, r²SCAN single point with density of states (12 atoms, 100 k-points, 900-point k-mesh for the density of states): 34 s on 16 vCPUs (AMD EPYC)."]}}